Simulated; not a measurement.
{"what": "The passage of one Ru atom through monolayer 1H-MoS₂ with one Mo vacancy.", "series": ["Metals through monolayer 1H-MoS₂ with one Mo vacancy (the metal changes)", "Ru through openings in monolayer 1H-MoS₂ (the opening changes)", "Ru through sheets with one metal vacancy (the sheet changes)"], "method": "Plane-wave PAW DFT in our DFT code, with a smooth cutoff about 450 eV, Gaussian smearing of 0.01 eV, a dipole correction and a search for lower electronic states at each minimum and top. Structures, and every value that names no other method, are from r²SCAN+rVV10 on Γ alone, at its own lattice constant. The values of HSE06+rVV10, rev-vdW-DF2, RPBE are single points at those structures, and not their own minima or saddles. HSE06's rVV10 has our DFT code's own fitted damping. RPBE has no dispersion. Each value under energies includes the change that r²SCAN+rVV10 gave on a Γ-centred 3×3 k-mesh. The periodic cell is neutral, with one guest, and the sheet free-standing, with no substrate, metal film or field. Energies are static, with no zero-point or thermal terms, and with collinear spin and no spin–orbit coupling.", "search": "The learned potential PET-MAD-S 1.6 proposed the structures: it dropped the atom on up to ten spots of each face (or of one, where they're alike) and put it at 16 random places in the sheet, all within 2.4 Å of the defect's middle. The minima and tops given here were then relaxed in r²SCAN+rVV10, with every atom free and the cell fixed, the tops by a climbing elastic band. The atom was also dropped into the widest channel in r²SCAN+rVV10 itself. The path is the lowest over all those hops, which may be joined through copies by symmetry. Hops that looked far lower than the highest weren't climbed. No path was tried on which the atom stays behind in place of one of the sheet's, so a lower route may exist. The landings and the path were chosen on the coarser k-mesh. In choosing the deepest minimum, one more within 0.15 eV of the lowest was also compared on the finer one.", "lab_check": "The barriers are unchecked, as we found no measured one for a metal's passage through a known opening. Against related measurements, mostly on supported sheets or bulk crystals, r²SCAN+rVV10 missed two of our marks. Taking a top under the free atom's energy plus 0.3 eV as passable, it gave 4 of 5 reported outcomes (3 of them inferred with DFT's help), but not the only one that was blocked, Au at bilayer silica. For K on graphene it gave a binding 46% (0.46 eV) stronger, and a height just over 7% lower, than those on graphite, against marks of 25% and 7%. It met our marks on 6 bond lengths in graphene's holes (1.2% off on average; 4 are EXAFS fits of N-doped carbon powders) and on adatoms' sites and magnetism (5 of 6 right, but not Co's site).", "known_errors": "The search can miss a lower path or minimum. A second one, with other random starts and twice the effort, moved 5 of 58 random cases' barriers by over 0.1 eV: one down by 0.4 eV (53%), and four up by 8 to 14%. Another learned potential led DFT to a barrier over 0.1 eV lower in 2 of 27 (by 4 to 5%), and to such a deeper minimum in 1 of 28 (by 7% of its binding). Cells about twice as large moved 10 barriers by 0.05 eV on average (1.5% of their mean, but 45% of the smallest), and their binding energies by up to 7%, though the cases that depend most on the k-mesh weren't among them. In 4 cases VASP, on the same structures, differed by up to 0.02 eV in the barrier (at most 8%) and up to 0.13 eV in the binding energy (29% of that one).", "definitions": "A minimum counts if the guest has pulled none of the sheet's atoms from its place and lies within 3.2 Å of the defect's axis, or else only where no other was found. A landing is the lowest such one that an atom dropped from that side relaxed into, which can lie within the sheet, or at which the proposed paths stopped at over 2.1 Å from the middle on that side, if the way from there has the same top. A barrier is the path's top over that landing, so it leaves out the energy to get away again afterwards. The binding energy is the free atom's and the empty sheet's, less that of the deepest minimum that counts, which needn't lie on the path. A height is over the sheet's middle plane, as that lies about the atom. The solid metal is hcp Ru.", "empty_sheet": {"cell": "Mo26S54", "unstrained_lattice_constant_A": 3.172, "faces_are_alike": true, "widest_straight_channel_radius_to_the_nuclei_A": 1.92, "cell_moment_muB": {"r²SCAN+rVV10": 0.0, "HSE06+rVV10": 0.0, "rev-vdW-DF2": 0.0, "RPBE": 0.0}, "highest_filled_and_lowest_empty_level_from_the_upper_vacuum_eV": {"r²SCAN+rVV10": [-5.96, -5.46], "HSE06+rVV10": [-6.27, -5.38]}, "about": "This is the lowest form that was found from starts near the plain cut. One whose atoms have hopped to other sites could be lower.", "largest_move_as_the_opening_relaxed_A": 0.09}, "free_atom_moment_muB": {"r²SCAN+rVV10": 4.0, "HSE06+rVV10": 4.0, "rev-vdW-DF2": 4.0, "RPBE": 4.0}, "outcome": "A trap lies on the path, out of which the atom has to climb about 5.2 eV in r²SCAN+rVV10, more than the barrier from above. In r²SCAN+rVV10 the opening holds the atom 8.3 eV more tightly than the perfect sheet does, so getting away costs more than passing.", "energies": {"barrier_from_above_eV": {"r²SCAN+rVV10": 0.19, "HSE06+rVV10": 0.26, "rev-vdW-DF2": 0.18, "RPBE": 0.22}, "binding_energy_eV": {"r²SCAN+rVV10": 11.2, "HSE06+rVV10": 11.5, "rev-vdW-DF2": 11.38, "RPBE": 10.04}, "top_over_the_free_atom_eV": {"r²SCAN+rVV10": -5.89, "HSE06+rVV10": -5.54, "rev-vdW-DF2": -6.14, "RPBE": -5.07}, "top_over_the_deepest_minimum_eV": {"r²SCAN+rVV10": 5.31, "HSE06+rVV10": 5.95, "rev-vdW-DF2": 5.24, "RPBE": 4.97}, "deepest_minimum_over_the_solid_metal_eV": {"r²SCAN+rVV10": -4.53}, "top_over_the_solid_metal_eV": {"r²SCAN+rVV10": 0.78}, "deepest_minimum_over_an_adatom_on_the_perfect_sheet_eV": {"r²SCAN+rVV10": -8.35, "HSE06+rVV10": -9.01, "rev-vdW-DF2": -8.19, "RPBE": -7.78}, "top_over_an_adatom_on_the_perfect_sheet_eV": {"r²SCAN+rVV10": -3.04, "HSE06+rVV10": -3.05, "rev-vdW-DF2": -2.94, "RPBE": -2.81}}, "agreement": {"barrier_from_above": "The 4 functionals span 0.08 eV (42% of r²SCAN+rVV10's value), and agree on the sign.", "binding_energy": "The 4 functionals span 1.46 eV (13% of r²SCAN+rVV10's value), and agree on the sign.", "top_over_the_free_atom": "The 4 functionals span 1.07 eV (18% of r²SCAN+rVV10's value), and agree on the sign."}, "landing_from_above": {"height_A": 2.35, "nearest_neighbours_A": {"S": [2.15, 2.15, 2.15]}, "guest_hirshfeld_moment_muB": 0.17, "guest_bader_charge_e": 0.58, "largest_move_of_a_sheet_atom_A": 0.27, "cell_moment_muB": {"r²SCAN+rVV10": 2.0, "HSE06+rVV10": 2.0, "rev-vdW-DF2": 2.0, "RPBE": 2.0}, "highest_filled_and_lowest_empty_level_from_the_upper_vacuum_eV": {"r²SCAN+rVV10": [-5.5, -5.13], "HSE06+rVV10": [-5.83, -5.01]}}, "deepest_minimum": {"height_A": 0.0, "nearest_neighbours_A": {"S": [2.31, 2.31, 2.4, 2.4, 2.4, 2.4], "Mo": [2.97, 2.97, 3.14, 3.14]}, "guest_hirshfeld_moment_muB": 0.0, "guest_bader_charge_e": 0.61, "largest_move_of_a_sheet_atom_A": 0.22, "cell_moment_muB": {"r²SCAN+rVV10": 0.0, "HSE06+rVV10": 0.0, "rev-vdW-DF2": 0.0, "RPBE": 0.0}, "highest_filled_and_lowest_empty_level_from_the_upper_vacuum_eV": {"r²SCAN+rVV10": [-5.25, -4.63], "HSE06+rVV10": [-5.65, -4.47]}}, "top_of_the_path": {"height_A": 2.0, "nearest_neighbours_A": {"S": [2.17, 2.17, 2.17]}, "guest_hirshfeld_moment_muB": 1.09, "guest_bader_charge_e": 0.61, "largest_move_of_a_sheet_atom_A": 0.32, "cell_moment_muB": {"r²SCAN+rVV10": 2.0, "HSE06+rVV10": 2.0, "rev-vdW-DF2": 2.0, "RPBE": 2.0}, "highest_filled_and_lowest_empty_level_from_the_upper_vacuum_eV": {"r²SCAN+rVV10": [-5.51, -5.11], "HSE06+rVV10": [-5.76, -5.05]}, "energy_of_bending_the_sheet_alone_eV": 0.51}, "path": {"about": "From above to below, in r²SCAN+rVV10, without the finer mesh. Energies count from the landing from above, and the images' include the smearing's entropy.", "steps": [{"minimum_eV": 0.0, "height_A": 2.35, "nearest_neighbours_A": {"S": [2.15, 2.15, 2.15]}}, {"hop": "climbed", "top_eV": 0.2, "images_height_A": [2.35, 2.0, 1.33, 0.6, 0.12, -0.0], "images_eV": [0.0, 0.2, -0.71, -3.34, -4.75, -4.99], "images_cell_moment_muB": [2.0, 2.0, 2.0, 2.0, 2.0, 2.0]}, {"minimum_eV": -4.99, "height_A": -0.0, "nearest_neighbours_A": {"S": [2.36, 2.36, 2.36, 2.36, 2.4, 2.4], "Mo": [3.06, 3.06]}}, {"hop": "a copy of another by symmetry", "top_eV": 0.2, "images_height_A": [0.0, -0.12, -0.6, -1.33, -2.0, -2.35], "images_eV": [-4.99, -4.75, -3.34, -0.71, 0.2, 0.0], "images_cell_moment_muB": [2.0, 2.0, 2.0, 2.0, 2.0, 2.0]}, {"minimum_eV": 0.0, "height_A": -2.35, "nearest_neighbours_A": {"S": [2.15, 2.15, 2.15]}}], "crosses_this_far_from_the_axis_A": 0.1}, "structures": {"about": "Cartesian positions in Å, from r²SCAN+rVV10, of the guest and of 24 of the sheet's atoms about its way.", "cell": [[14.276, 8.242, 0.0], [-14.276, 8.242, 0.0], [0.0, 0.0, 17.0]], "empty": ["Mo 3.17 -0.05 0.00", "S 4.79 -0.93 1.55", "S 4.79 -0.93 -1.55", "S -3.13 1.81 1.54", "S -3.13 1.81 -1.54", "S 1.66 -0.96 1.57", "S 1.66 -0.96 -1.57", "Mo -1.54 2.77 0.00", "S 0.00 1.92 1.57", "S 0.00 1.92 -1.57", "Mo 1.54 2.77 0.00", "S 3.13 1.81 1.55", "S 3.13 1.81 -1.55", "S 1.59 4.61 1.55", "S 1.59 4.61 -1.55", "Mo -1.63 -2.72 0.00", "S 0.00 -3.61 1.55", "S 0.00 -3.61 -1.55", "Mo 1.63 -2.72 0.00", "S 3.20 -3.68 1.55", "S 3.20 -3.68 -1.55", "Mo -3.17 -0.05 0.00", "S -1.66 -0.96 1.57", "S -1.66 -0.96 -1.57"], "landing_from_above": ["Ru 0.05 0.03 2.44", "Mo 3.19 -0.04 -0.02", "S 4.79 -0.93 1.54", "S 4.77 -0.94 -1.56", "S -3.20 1.85 1.57", "S -3.16 1.83 -1.55", "S 1.77 -1.06 1.72", "S 1.55 -0.92 -1.39", "Mo -1.63 2.80 0.02", "S -0.03 2.06 1.72", "S -0.02 1.80 -1.39", "Mo 1.56 2.78 -0.02", "S 3.15 1.82 1.53", "S 3.12 1.80 -1.57", "S 1.60 4.61 1.54", "S 1.57 4.60 -1.56", "Mo -1.58 -2.77 0.02", "S 0.00 -3.69 1.57", "S 0.00 -3.65 -1.55", "Mo 1.61 -2.81 0.02", "S 3.22 -3.72 1.56", "S 3.19 -3.68 -1.56", "Mo -3.19 0.02 0.02", "S -1.70 -0.98 1.70", "S -1.49 -0.86 -1.39"], "deepest_minimum": ["Ru 0.00 0.27 0.00", "Mo 3.13 -0.01 0.00", "S 4.71 -0.92 1.56", "S 4.71 -0.92 -1.55", "S -3.15 1.83 1.55", "S -3.15 1.83 -1.55", "S 1.46 -0.91 1.48", "S 1.46 -0.91 -1.48", "Mo -1.57 2.80 0.00", "S 0.00 1.95 1.59", "S 0.00 1.95 -1.59", "Mo 1.57 2.80 0.00", "S 3.15 1.83 1.55", "S 3.15 1.83 -1.55", "S 1.60 4.62 1.56", "S 1.60 4.62 -1.56", "Mo -1.56 -2.86 0.00", "S 0.00 -3.74 1.57", "S 0.00 -3.74 -1.57", "Mo 1.56 -2.86 0.00", "S 3.17 -3.68 1.58", "S 3.17 -3.68 -1.57", "Mo -3.13 -0.01 0.00", "S -1.46 -0.92 1.48", "S -1.46 -0.91 -1.48"], "top_of_the_path": ["Ru 0.03 0.01 2.09", "Mo 3.20 -0.03 0.03", "S 4.84 -0.93 1.56", "S 4.77 -0.92 -1.54", "S -3.19 1.84 1.55", "S -3.13 1.81 -1.54", "S 1.87 -1.09 1.77", "S 1.61 -0.94 -1.43", "Mo -1.58 2.79 0.01", "S -0.01 2.16 1.77", "S 0.00 1.87 -1.43", "Mo 1.57 2.79 0.03", "S 3.19 1.84 1.58", "S 3.12 1.80 -1.52", "S 1.61 4.66 1.56", "S 1.59 4.59 -1.54", "Mo -1.62 -2.76 0.00", "S 0.00 -3.68 1.55", "S 0.00 -3.62 -1.54", "Mo 1.63 -2.76 0.01", "S 3.22 -3.73 1.55", "S 3.19 -3.68 -1.55", "Mo -3.20 -0.03 0.00", "S -1.82 -1.05 1.71", "S -1.64 -0.94 -1.48"]}, "run_times": ["relaxation with r²SCAN+rVV10 in our DFT code (3 atoms): 6 s on 8 vCPUs (AMD EPYC).", "starting structures, relaxed by the learned potential PET-MAD-S 1.6 (80 atoms): 63 s on 4 vCPUs (AMD EPYC).", "r²SCAN+rVV10 relaxations in our DFT code, with searches for lower electronic states, 26 runs (80 to 81 atoms): 99 to 829 s each on 16 vCPUs (AMD EPYC, Intel Xeon).", "a search for resting places and paths, by the learned potential PET-MAD-S 1.6 (81 atoms): 147 s on 8 vCPUs (Intel Xeon).", "r²SCAN+rVV10 climbing elastic band in our DFT code, with a search for lower electronic states at its top (81 atoms): 1,044 s on 16 vCPUs (AMD EPYC).", "single points in our DFT code, with searches for lower electronic states, by r²SCAN+rVV10, rev-vdW-DF2, RPBE, 6 runs (1 to 81 atoms): 30 to 851 s each on 16 vCPUs (AMD EPYC).", "HSE06+rVV10 single point in our DFT code, started from r²SCAN+rVV10's, with searches for lower electronic states, 5 runs (1 to 81 atoms): 26 to 57 s each on one H200.", "single points in our DFT code, with searches for lower electronic states, by r²SCAN+rVV10 (80 atoms): 117 s on 16 vCPUs (AMD EPYC).", "r²SCAN+rVV10 relaxation of the solid metal in our DFT code (2 atoms): 10 s on 8 vCPUs (AMD EPYC)."]}